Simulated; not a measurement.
{"series": "The ions of Zr(O)Hₙ, in the gas", "what_changes": "the number of H ligands, n", "about": "These values are gathered from the members' own records, and the series may have further members that aren't given here. A pair of members is compared in the methods that have both. The methods disagree on it if two put it in opposite orders, each by more than any stated margin, and it's otherwise too close to tell if one is within that margin. Signs are counted likewise. A percentage is null where the mean size is within the margin. Agreement between methods doesn't show that they're right.", "quantities": [{"quantity": "the vertical ionisation energy, in eV", "methods_and_checks": ["Single points in PySCF, in a triple-zeta basis with diffuse functions (quadruple zeta for CCSD(T)), on ωB97X-D3(BJ) structures, with a shared spin–orbit shift and, unless the value is vertical, zero-point energy. A member may never have been made. The check that follows covers only the members that are marked as within it. On 24 measured vertical ionisation energies of transition metals' compounds (d⁰ and d¹⁰ halides and oxides, metallocenes and two carbonyls), ωB97M-V is off by a mean of 0.22 eV (2.3%), which passes the limit of 5% that was set beforehand, as do its trends."], "members": [{"member": "ZrO", "note": "The methods disagree on the spin of ZrO: the triplet is lower in PBE0-D3(BJ) and r²SCAN-D4, by up to 0.09 eV. The relaxed ZrO is taken as the singlet in every method. The lowest state of ZrO⁺ at the neutral's structure differs from the neutral's by more than one electron's orbital, so a spectrum's first strong band may be another's. Its own record has more doubts.", "ωB97M-V": 6.7, "PBE0-D3(BJ)": 6.73, "r²SCAN-D4": 6.78, "B2GP-PLYP-D3(BJ)": 6.75, "CCSD(T)": 6.88}, {"member": "Zr(O)H", "ωB97M-V": 7.0, "PBE0-D3(BJ)": 7.12, "r²SCAN-D4": 7.13, "B2GP-PLYP-D3(BJ)": 6.98, "CCSD(T)": 6.97}, {"member": "Zr(O)H2", "ωB97M-V": 10.32, "PBE0-D3(BJ)": 10.02, "r²SCAN-D4": 9.86, "B2GP-PLYP-D3(BJ)": 10.05, "CCSD(T)": 10.16}], "agreement": {"margin": 0.05, "all methods": {"on_each_member's_sign": {"agree": 3, "disagree": 0}, "on_each_pair's_order": {"agree": 3, "disagree": 0}}, "PBE0-D3(BJ) against ωB97M-V": {"on_each_member's_sign": {"agree": 3, "disagree": 0}, "on_each_pair's_order": {"agree": 3, "disagree": 0}, "mean_difference": -0.05, "mean_absolute_difference_as_percent_of_the_mean_size": 1.9, "mean_absolute_difference_in_changes_between_members_as_percent_of_their_mean_size": 11.6}, "r²SCAN-D4 against ωB97M-V": {"on_each_member's_sign": {"agree": 3, "disagree": 0}, "on_each_pair's_order": {"agree": 3, "disagree": 0}, "mean_difference": -0.0833, "mean_absolute_difference_as_percent_of_the_mean_size": 2.8, "mean_absolute_difference_in_changes_between_members_as_percent_of_their_mean_size": 16.3}, "B2GP-PLYP-D3(BJ) against ωB97M-V": {"on_each_member's_sign": {"agree": 3, "disagree": 0}, "on_each_pair's_order": {"agree": 3, "disagree": 0}, "mean_difference": -0.08, "mean_absolute_difference_as_percent_of_the_mean_size": 1.4, "mean_absolute_difference_in_changes_between_members_as_percent_of_their_mean_size": 8.8}, "CCSD(T) against ωB97M-V": {"on_each_member's_sign": {"agree": 3, "disagree": 0}, "on_each_pair's_order": {"agree": 3, "disagree": 0}, "mean_difference": -0.00333, "mean_absolute_difference_as_percent_of_the_mean_size": 1.5, "mean_absolute_difference_in_changes_between_members_as_percent_of_their_mean_size": 9.4}}}, {"quantity": "the adiabatic ionisation energy, in eV", "methods_and_checks": ["Single points in PySCF, in a triple-zeta basis with diffuse functions (quadruple zeta for CCSD(T)), on ωB97X-D3(BJ) structures, with a shared spin–orbit shift and, unless the value is vertical, zero-point energy. A member may never have been made. Each ion has the lowest form that any start reached. Other isomers weren't searched for, and may lie lower. The check that follows covers only the members that are marked as within it. On 23 measured adiabatic ionisation energies of transition metals' compounds (small oxides, carbonyls, Cp compounds and three monofluorides), ωB97M-V is off by a mean of 0.22 eV (2.9%), which passes the limit of 5% that was set beforehand, as do its trends."], "members": [{"member": "ZrO", "note": "It's within the check. The methods disagree on the spin of ZrO: the triplet is lower in PBE0-D3(BJ) and r²SCAN-D4, by up to 0.09 eV. The relaxed ZrO is taken as the singlet in every method. In ωB97M-V, ZrO is a mixture of spins (⟨S²⟩ is 0.49, against 0.00 for a pure singlet), and no energy is corrected for that.", "ωB97M-V": 6.68, "PBE0-D3(BJ)": 6.71, "r²SCAN-D4": 6.77, "B2GP-PLYP-D3(BJ)": 6.76, "CCSD(T)": 6.89}, {"member": "Zr(O)H", "ωB97M-V": 6.93, "PBE0-D3(BJ)": 7.05, "r²SCAN-D4": 7.08, "B2GP-PLYP-D3(BJ)": 6.97, "CCSD(T)": 6.96}, {"member": "Zr(O)H2", "note": "Zr(O)H2⁺ has 1 new O–H contact at a bonding distance (0.96 Å). So this value isn't comparable with an intact ion's.", "ωB97M-V": 7.35, "PBE0-D3(BJ)": 7.33, "r²SCAN-D4": 7.43, "B2GP-PLYP-D3(BJ)": 7.54, "CCSD(T)": 7.56}], "agreement": {"margin": 0.05, "all methods": {"on_each_member's_sign": {"agree": 3, "disagree": 0}, "on_each_pair's_order": {"agree": 3, "disagree": 0}}, "PBE0-D3(BJ) against ωB97M-V": {"on_each_member's_sign": {"agree": 3, "disagree": 0}, "on_each_pair's_order": {"agree": 3, "disagree": 0}, "mean_difference": 0.0433, "mean_absolute_difference_as_percent_of_the_mean_size": 0.8, "mean_absolute_difference_in_changes_between_members_as_percent_of_their_mean_size": 20.9}, "r²SCAN-D4 against ωB97M-V": {"on_each_member's_sign": {"agree": 3, "disagree": 0}, "on_each_pair's_order": {"agree": 3, "disagree": 0}, "mean_difference": 0.107, "mean_absolute_difference_as_percent_of_the_mean_size": 1.5, "mean_absolute_difference_in_changes_between_members_as_percent_of_their_mean_size": 10.4}, "B2GP-PLYP-D3(BJ) against ωB97M-V": {"on_each_member's_sign": {"agree": 3, "disagree": 0}, "on_each_pair's_order": {"agree": 3, "disagree": 0}, "mean_difference": 0.103, "mean_absolute_difference_as_percent_of_the_mean_size": 1.5, "mean_absolute_difference_in_changes_between_members_as_percent_of_their_mean_size": 22.4}, "CCSD(T) against ωB97M-V": {"on_each_member's_sign": {"agree": 3, "disagree": 0}, "on_each_pair's_order": {"agree": 3, "disagree": 0}, "mean_difference": 0.15, "mean_absolute_difference_as_percent_of_the_mean_size": 2.1, "mean_absolute_difference_in_changes_between_members_as_percent_of_their_mean_size": 26.9}}}, {"quantity": "the adiabatic electron affinity, in eV", "methods_and_checks": ["Single points in PySCF, in a triple-zeta basis with diffuse functions (quadruple zeta for CCSD(T)), on ωB97X-D3(BJ) structures, with a shared spin–orbit shift and, unless the value is vertical, zero-point energy. A member may never have been made. Each ion has the lowest form that any start reached. Other isomers weren't searched for, and may lie lower. The check that follows covers only the members that are marked as within it. On 36 measured adiabatic electron affinities of transition metals' compounds (mostly oxides and carbonyls, with only two halides), ωB97M-V is off by a mean of 0.20 eV (9.8%), which passes the limit of 12% that was set beforehand, as do its trends."], "members": [{"member": "ZrO", "note": "It's within the check. The methods disagree on the spin of ZrO: the triplet is lower in PBE0-D3(BJ) and r²SCAN-D4, by up to 0.09 eV. The relaxed ZrO is taken as the singlet in every method. In ωB97M-V, ZrO is a mixture of spins (⟨S²⟩ is 0.49, against 0.00 for a pure singlet), and no energy is corrected for that.", "ωB97M-V": 1.12, "PBE0-D3(BJ)": 1.13, "r²SCAN-D4": 1.08, "B2GP-PLYP-D3(BJ)": 1.08, "CCSD(T)": 1.2}, {"member": "Zr(O)H", "note": "It's within the check. In the reference determinant of CCSD(T), Zr(O)H⁻ is a mixture of spins (⟨S²⟩ is 0.48, against 0.00 for a pure singlet), which makes CCSD(T) less sure.", "ωB97M-V": 1.18, "PBE0-D3(BJ)": 1.13, "r²SCAN-D4": 1.14, "B2GP-PLYP-D3(BJ)": 1.15, "CCSD(T)": 1.38}, {"member": "Zr(O)H2", "note": "It's within the check.", "ωB97M-V": 1.31, "PBE0-D3(BJ)": 1.38, "r²SCAN-D4": 1.44, "B2GP-PLYP-D3(BJ)": 1.32, "CCSD(T)": 1.39}], "agreement": {"margin": 0.05, "all methods": {"on_each_member's_sign": {"agree": 3, "disagree": 0}, "on_each_pair's_order": {"agree": 1, "disagree": 0, "too_close_to_tell": 2}}, "PBE0-D3(BJ) against ωB97M-V": {"on_each_member's_sign": {"agree": 3, "disagree": 0}, "on_each_pair's_order": {"agree": 2, "disagree": 0, "too_close_to_tell": 1}, "mean_difference": 0.01, "mean_absolute_difference_as_percent_of_the_mean_size": 3.6, "mean_absolute_difference_in_changes_between_members_as_percent_of_their_mean_size": 63.2}, "r²SCAN-D4 against ωB97M-V": {"on_each_member's_sign": {"agree": 3, "disagree": 0}, "on_each_pair's_order": {"agree": 3, "disagree": 0}, "mean_difference": 0.0167, "mean_absolute_difference_as_percent_of_the_mean_size": 5.8, "mean_absolute_difference_in_changes_between_members_as_percent_of_their_mean_size": 89.5}, "B2GP-PLYP-D3(BJ) against ωB97M-V": {"on_each_member's_sign": {"agree": 3, "disagree": 0}, "on_each_pair's_order": {"agree": 3, "disagree": 0}, "mean_difference": -0.02, "mean_absolute_difference_as_percent_of_the_mean_size": 2.2, "mean_absolute_difference_in_changes_between_members_as_percent_of_their_mean_size": 26.3}, "CCSD(T) against ωB97M-V": {"on_each_member's_sign": {"agree": 3, "disagree": 0}, "on_each_pair's_order": {"agree": 2, "disagree": 0, "too_close_to_tell": 1}, "mean_difference": 0.12, "mean_absolute_difference_as_percent_of_the_mean_size": 10.0, "mean_absolute_difference_in_changes_between_members_as_percent_of_their_mean_size": 63.2}}}, {"quantity": "the peak of the total cross section for ionisation by electrons, in Å²", "methods_and_checks": ["The binary-encounter-Bethe (BEB) model, on PySCF's Hartree–Fock orbitals with its threshold moved to DFT's ionisation energy, or on G₀W₀'s levels from ωB97X-D3(BJ). Both have core potentials beyond Ne. On 1 measured peak cross section of a transition metal's compound, BEB on Hartree–Fock's levels is off by 0.30 Å² (2.0%), but that is too few to judge."], "members": [{"member": "ZrO", "note": "The methods disagree on the spin of ZrO: the triplet is lower in PBE0-D3(BJ) and r²SCAN-D4, by up to 0.09 eV. The relaxed ZrO is taken as the singlet in every method. In ωB97M-V, ZrO is a mixture of spins (⟨S²⟩ is 0.49, against 0.00 for a pure singlet), and no energy is corrected for that.", "BEB on Hartree–Fock's levels": 7.35, "BEB on G₀W₀'s levels": 7.66}, {"member": "Zr(O)H", "BEB on Hartree–Fock's levels": 6.98, "BEB on G₀W₀'s levels": 7.87}, {"member": "Zr(O)H2", "BEB on Hartree–Fock's levels": 6.97, "BEB on G₀W₀'s levels": 7.77}], "agreement": {"BEB on G₀W₀'s levels against BEB on Hartree–Fock's levels": {"on_each_member's_sign": {"agree": 3, "disagree": 0}, "on_each_pair's_order": {"agree": 1, "disagree": 2}, "mean_difference": 0.667, "mean_absolute_difference_as_percent_of_the_mean_size": 9.4, "mean_absolute_difference_in_changes_between_members_as_percent_of_their_mean_size": 152.6}}}, {"quantity": "the mean static electronic polarisability, in Å³", "methods_and_checks": ["ωB97M-V without its VV10 term, in PySCF, with all electrons in x2c-TZVPPall and diffuse functions. The polarisability is the electronic part alone, from the dipole in small static fields. The check that follows covers only the members that are marked as within it. On 16 measured polarisabilities (of hydrides, halides, three metallocenes and OsO4), ωB97M-V is off by a mean of 0.31 Å³ (3.6%), which passes the limit of 6% that was set beforehand, as do its trends."], "members": [{"member": "ZrO", "note": "The methods disagree on the spin of ZrO: the triplet is lower in PBE0-D3(BJ) and r²SCAN-D4, by up to 0.09 eV. The relaxed ZrO is taken as the singlet in every method. In ωB97M-V, ZrO is a mixture of spins (⟨S²⟩ is 0.49, against 0.00 for a pure singlet), and no energy is corrected for that.", "ωB97M-V": 14.7}, {"member": "Zr(O)H", "ωB97M-V": 14.7}, {"member": "Zr(O)H2", "ωB97M-V": 7.0}]}]}